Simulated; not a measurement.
{"formula": "Cu2Sb3", "space_group": "R-3c", "property": "orbital make-up of the electronic states", "method": {"name": "r²SCAN, with Löwdin's projections of the states", "program": "our DFT code", "known_error": "In our tests on 61 crystals, our DFT code and VASP agreed within 0.05 eV on a centre and 1 point on a share nine times in ten, but another choice of orbitals often changes a share by 10 to 60% of itself, and typically moves a centre by 0.1 eV, or by 0.3 for an early metal's d and 0.7 for a metal's p."}, "notes": ["Our DFT code projects the states on free atoms' orbitals, made orthogonal by Löwdin's method, and our own script averages over energy, so counts and shares are approximate.", "A shell's centre is the mean energy of the middle 80% of its filled states, over all its element's atoms, and its marks are the means around their 10% and 90% points. Its count includes its share of the bonds, so a formally empty shell has one too.", "Energies are from the Fermi level, and states are counted down to −12 eV, or −17 for Sb 5s and Sb 5p. A shell may have gaps between its marks, so its centre is a mean and needn't be a level. Weight in a distant band can pull a mark far out, and the centre too.", "Densities of states are of both spins, and are converged to about 5%, except beside narrow peaks and in dips. Those at the Fermi level are averaged over about 0.1 eV, so beside a steep edge they take in its tail.", "The rest of the states lies in shells that aren't named, such as most elements' outer s, or in no orbital, as between the atoms. Most metals' empty p shells aren't projected on, so their neighbours' counts and shares take in part of that weight.", "These states are calculated without spin–orbit coupling, which would split Sb 5p."], "values": {"filled_shells": {"Cu 3d": {"electrons_per_atom": 9.7, "centre_eV": -3.75, "lower_mark_eV": -4.7, "upper_mark_eV": -2.7}, "Sb 5s": {"electrons_per_atom": 1.8, "centre_eV": -9.29, "lower_mark_eV": -11.5, "upper_mark_eV": -3.2}, "Sb 5p": {"electrons_per_atom": 3.4, "centre_eV": -3.32, "lower_mark_eV": -6.8, "upper_mark_eV": -0.7}}, "states_at_the_fermi_level_per_eV_per_atom": 0.37, "mean_states_per_eV_per_atom_in_ranges_from_the_fermi_level": {"−1.5 to 0 eV": 0.43, "−0.3 to 0 eV": 0.37, "0 to 0.3 eV": 0.42, "0 to 1.5 eV": 0.46}, "shares_at_the_fermi_level_percent": {"Sb 5p": 73, "Cu 3d": 12, "Sb 5s": 8, "the rest": 8}, "states_at_the_fermi_level_per_eV_per_atom_of_its_element": {"Cu 3d": 0.11, "Sb 5s": 0.046, "Sb 5p": 0.44}}, "structure": {"cell": {"a": 7.021, "c": 15.165}, "sites": [["Cu", "12c", 0, 0, 0.1653], ["Sb", "18e", 0.3428, 0, 0.25]], "relaxed_in": "r²SCAN", "starting_structure": "a calculated one from the Alexandria database"}, "ground_state": {"method": "r²SCAN", "program": "our DFT code", "energy_above_hull_meV_per_atom": 108, "magnetic_order": "none"}, "notes_on_the_results": {"notes": ["Within 1.5 eV of the Fermi level the density of states, per eV and atom and averaged over about 0.1 eV, is highest (0.52) at +1.05 eV. Within 1.5 eV of the Fermi level it is lowest (0.37) at the Fermi level."]}, "run_times": {"this_property": ["Our DFT code, r²SCAN single point with density of states (10 atoms, 7×7×7 k-mesh, 12×12×12 k-mesh for the density of states): 46 s on 16 vCPUs (Intel Xeon)."]}}